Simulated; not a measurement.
{"formula": "MgAgSb", "space_group": "F-43m", "property": "lattice thermal conductivity", "of": {"temperature_K": 300}, "method": {"name": "the phonons' Boltzmann equation with three-phonon, four-phonon and isotope scattering but none by electrons, and wave-like tunnelling between branches, on forces from r²SCAN+rVV10", "program": "The DFT code, phono3py 4.13 and FourPhonon 1.3, with our own scripts for the force constants", "known_error": "In our test on six metals, against the lattice's part in published calculations that have the electrons' scattering, three came within 15% and three were about 2 to 4 times too high, and four carbides and nitrides that we checked for their high values were 4 to 9 times too high."}, "notes": ["The conductivity is a mean over directions, for the perfect lattice as it is at 0 K, whether or not that survives to this temperature.", "The force constants were fitted to the forces in 78 randomly displaced supercells, without the long-range forces of Born charges, which need a gap.", "The strongest bonds set the cubic forces' share, which says little of a loosely held atom.", "The carriers' medians are weighted by the heat that each mode carries, and that of the free path needn't be the product of the other two. These medians follow whichever modes still carry the heat, so more scattering can raise them.", "Branches are counted from the lowest at each wavevector.", "The phonons' mesh has 4,913 wavevectors, and a listed mode's share of the heat is that of all its equivalent wavevectors together. The modes nearest Γ also stand for the longer waves that the mesh misses, so their shares, and those of the lowest frequencies, depend on the mesh. The four-phonon rates are sampled at random, so the lifetime and share of a mode that is scattered mostly that way can be far off.", "Tunnelling between branches is in the conductivity, and is left out of the shares of the heat and of the medians.", "The grains' walls are taken to scatter every phonon.", "The heat capacity and the diffusivity too are the vibrations' alone.", "The supercells' electrons are smeared by 0.2 eV, which weakens any anomaly that comes from the Fermi surface.", "Wavevectors q are in the reciprocal axes of the conventional cell.", "The values leave out spin–orbit coupling."], "caution": "Some of these results are doubtful; see the notes after them.", "values": {"conductivity_W_per_m_K": 3.6, "isotopically_pure_conductivity_W_per_m_K": 3.6, "conductivity_in_100_nm_grains_W_per_m_K": 2.4, "frequency_below_which_heat_is_carried_in_100_nm_grains_cm-1": {"50%": 48, "90%": 105}, "percent_of_heat_by_the_lowest_three_branches_in_100_nm_grains": 91, "lattice_thermal_diffusivity_mm2_per_s": 2.1, "isochoric_heat_capacity_MJ_per_m3_K": 1.75, "heat_carriers": {"median_free_path_nm": 25, "median_speed_km_per_s": 2.3, "median_lifetime_ps": 12, "percent_of_heat_capacity_that_carries_half_the_heat": 1.3}, "frequency_below_which_heat_is_carried_cm-1": {"50%": 39, "90%": 82}, "percent_of_heat_by_frequency_cm-1": {"0 to 20": 12, "20 to 40": 42, "40 to 60": 24, "60 to 80": 11, "80 to 100": 3, "100 to 120": 1, "120 to 140": 2, "over 140": 5}, "percent_of_heat_by_branch": {"1": 23, "2": 37, "3": 34, "4": 1, "5": 0, "6": 1, "7 to 9": 4}, "modes_that_carry_the_most_heat": [{"branch": 3, "at": "q = (1/17, 1/17, 1/17)", "equivalent_wavevectors": 8, "frequency_cm-1": 23, "speed_km_per_s": 4.3, "lifetime_ps": 100, "percent_of_heat": 9.8}, {"branch": 3, "at": "q = (3/17, 1/17, 1/17)", "equivalent_wavevectors": 24, "frequency_cm-1": 39, "speed_km_per_s": 3.8, "lifetime_ps": 24, "percent_of_heat": 3.8}, {"branch": 1, "at": "q = (2/17, 0, 0)", "equivalent_wavevectors": 6, "frequency_cm-1": 14, "speed_km_per_s": 2.3, "lifetime_ps": 160, "percent_of_heat": 2.9}, {"branch": 2, "at": "q = (2/17, 0, 0)", "equivalent_wavevectors": 6, "frequency_cm-1": 14, "speed_km_per_s": 2.3, "lifetime_ps": 160, "percent_of_heat": 2.9}, {"branch": 3, "at": "q = (2/17, 0, 0)", "equivalent_wavevectors": 6, "frequency_cm-1": 22, "speed_km_per_s": 3.5, "lifetime_ps": 62, "percent_of_heat": 2.9}, {"branch": 3, "at": "q = (2/17, 2/17, 0)", "equivalent_wavevectors": 12, "frequency_cm-1": 35, "speed_km_per_s": 3.8, "lifetime_ps": 33, "percent_of_heat": 2.8}, {"branch": 1, "at": "q = (3/17, 1/17, 1/17)", "equivalent_wavevectors": 24, "frequency_cm-1": 19, "speed_km_per_s": 2.3, "lifetime_ps": 41, "percent_of_heat": 2.4}, {"branch": 2, "at": "q = (3/17, 1/17, 1/17)", "equivalent_wavevectors": 24, "frequency_cm-1": 21, "speed_km_per_s": 2.0, "lifetime_ps": 56, "percent_of_heat": 2.4}], "heat_capacity_weighted_anharmonic_linewidth_percent_of_frequency": 3.0, "cubic_forces_at_classical_thermal_displacements_percent_of_harmonic": 23, "four_phonon_percent_of_heat_carrying_phonons_scattering": 20, "tunnelling_percent_of_conductivity": 4}, "measured": ["Measured on MgAgSb (I-4c2): thermal conductivity 0.85 W/(m K) (300 K, less the electrons' part, fit to measured lattice thermal conductivity)."], "structure": {"cell": {"a": 6.484}, "sites": [["Mg", "4a", 0, 0, 0], ["Ag", "4c", 0.25, 0.25, 0.25], ["Sb", "4b", 0.5, 0.5, 0.5]], "relaxed_in": "r²SCAN+rVV10", "starting_structure": "a measured one from the Crystallography Open Database"}, "ground_state": {"method": "r²SCAN+rVV10", "program": "dft", "energy_above_hull_meV_per_atom": 20, "magnetic_order": "none"}, "notes_on_the_results": {"notes": ["In r²SCAN+rVV10 the crystal has no gap, or one of under 0.1 eV. Heat that electrons carry, which is most of a good metal's, is left out, and so is their scattering of phonons. In our test, InAs, InSb and black phosphorus, whose calculated gaps are under 0.1 eV, came within 13% of their measured conductivities. Cu, TiC and θ-TaN came within 15% of the lattice's part in published calculations that have that scattering, but W was 4 times as high. Al was about 2 to 3.5 times as high as published even without it. TiN, HfN, TaC and NbC, which were checked for their high values, were 4 to 9 times as high as published lattice parts.", "The conductivity would be 26% higher without four-phonon scattering, and 1% lower in the relaxation-time approximation.", "Our own correction for the longest sound waves, which phono3py's mesh samples poorly, gives 10% of the conductivity.", "Tunnelling isn't calculated again for the mean values without four-phonon scattering, with one isotope of each element and in grains, but is held at 0.13 W/(m K).", "By the fitted force constants, the lowest optical mode at Γ is 138 cm⁻¹, with 52% of its kinetic energy on Sb and 42% on Ag; and the lowest mode of the waves that double the cell, at L, is 34 cm⁻¹, moving the atoms mostly across the wavevector, with 53% of its kinetic energy on Ag and 40% on Sb. Under 40 cm⁻¹ the fit can be off by tens of cm⁻¹, and can hide a weak instability.", "A separate calculation of its harmonic spectrum, by frozen waves, found no imaginary mode at its own wavevectors.", "The remaining notes are on the crystal's structure and ground state.", "Its volume ends 9% smaller than in the measured structure from which it began, which is beyond the usual error."]}, "run_times": {"this_property": ["Drawing of randomly displaced supercells: 1 s on 4 vCPUs (AMD EPYC).", "r²SCAN+rVV10 single point, 82 runs: from 9 s (18 atoms, 36 k-points) to 2.0 min (30 atoms, 80 k-points) on 16 vCPUs, summing to 30 min.", "phono3py and FourPhonon, phonon Boltzmann transport with three-phonon scattering and randomly sampled four-phonon processes, after a fit of force constants to given forces (3 atoms, 4,913 three-phonon q-points): 85 s on 16 vCPUs (AMD EPYC).", "Together these used 8.5 vCPU-hours."]}}